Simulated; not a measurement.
{"formula": "Ba2PtZn7", "space_group": "P-4m2", "property": "plasma frequency and Fermi velocity", "method": {"name": "r²SCAN", "program": "The DFT code and BoltzTraP2 26.3.1", "known_error": "In our tests on 28 metals, its plasma frequencies missed the measured ones by 13% in the median and were mostly too high, most of all in the magnets Fe and FeSn, at 1.7 and 2.6 times the measured."}, "notes": ["BoltzTraP2 interpolated the bands from 252 irreducible k-points. The sums over the Fermi surface are at 300 K, without spin–orbit coupling. The plasma frequency is Drude's, unscreened. All electrons are taken to have one mean free path λ, which isn't calculated. Correlations that make electrons heavier are left out."], "structure": {"cell": {"a": 4.474, "c": 10.78}, "sites": [["Ba", "2g", 0, 0.5, 0.2444], ["Pt", "1a", 0, 0, 0], ["Zn", "1b", 0.5, 0.5, 0], ["Zn", "1c", 0.5, 0.5, 0.5], ["Zn", "1d", 0, 0, 0.5], ["Zn", "2g", 0, 0.5, 0.6206], ["Zn", "2g", 0, 0.5, 0.8819]], "relaxed_in": "r²SCAN", "starting_structure": "a calculated one from the Alexandria database"}, "values": {"plasma_frequency_eV": 4.35, "rms_fermi_velocity_1e5_m_per_s": 5.16, "resistivity_times_mean_free_path_1e-16_ohm_m2": 14.7, "lowest_plasma_frequency_eV": 3.33, "highest_plasma_frequency_eV": 4.77, "resistivity_times_mean_free_path_along_best_axis_1e-16_ohm_m2": 12.3, "resistivity_times_mean_free_path_along_worst_axis_1e-16_ohm_m2": 23.9}, "ground_state": {"method": "r²SCAN", "program": "dft", "energy_above_hull_meV_per_atom": 91, "magnetic_order": "none"}, "notes_on_the_results": {"notes": ["The plasma frequency is 4.77 eV in the ab plane and 3.33 along c, with a root mean square of 4.35. On their own k-mesh, these sums have 0.59 states per eV and atom at the Fermi level.", "The resistivity times λ is 12.3 × 10⁻¹⁶ Ω m² in the ab plane and 23.9 along c, with a harmonic mean of 14.7."]}, "run_times": {"this_property": ["r²SCAN single point with band energies (10 atoms, 196 k-points, bands at 50 k-points): 61 s on 4 vCPUs (Intel Xeon).", "r²SCAN single point with band energies, 4 runs (10 atoms, 196 k-points): from 13 s (bands at 105 k-points) to 35 s (bands at 320 k-points) on 16 vCPUs (AMD EPYC), summing to 93 s.", "BoltzTraP2, band interpolation and Boltzmann transport, 3 runs (10 atoms, 7 bands): from 5 s (50 irreducible k-points) to 7 s (252 irreducible k-points) on 4 vCPUs (AMD EPYC), summing to 17 s.", "Together these used 30 vCPU-minutes."]}}